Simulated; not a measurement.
{"formula": "TaNb2Sb", "space_group": "P4_2/mmc", "property": "electric field gradients and quadrupole couplings", "method": {"name": "r²SCAN", "program": "dft", "known_error": "In our tests on 74 crystals, 83 quadrupole couplings of various elements lay typically 10% from the measured ones, and within 25% four times in five, though small ones can be far off."}, "notes": ["The gradients are for atoms at rest. Vzz is the tensor's principal value of largest size. A coupling is the size of eQVzz/h, for the isotope's tabulated quadrupole moment Q (Stone, IAEA, INDC(NDS)-0833, 2021).", "Spin–orbit coupling is left out, which can move the gradients at and beside Ta and Sb. In our tests it moved some heavy elements' by next to nothing, and Bi's in Bi₂Se₃ by over half."], "caution": "Some of these results are doubtful; see the notes after them.", "values": {"sites": {"Ta": {"Vzz_1e21_V_per_m2": -7.07, "asymmetry": 0.0, "isotope": "181Ta", "quadrupole_coupling_size_MHz": 542, "highest_NQR_line_MHz": 116}, "Nb": {"Vzz_1e21_V_per_m2": 1.18, "asymmetry": 0.44, "isotope": "93Nb", "quadrupole_coupling_size_MHz": 9.12, "highest_NQR_line_MHz": 1.5}, "Sb": {"Vzz_1e21_V_per_m2": -1.75, "asymmetry": 0.74, "Vzz_axis": "at right angles to c", "isotope": "121Sb", "quadrupole_coupling_size_MHz": 23.0, "highest_NQR_line_MHz": 6.35}}}, "structure": {"cell": {"a": 5.268, "c": 5.294}, "sites": [["Ta", "2e", 0, 0, 0.25], ["Nb", "4k", 0.2493, 0.5, 0.5], ["Sb", "2c", 0, 0.5, 0]], "relaxed_in": "r²SCAN", "starting_structure": "a calculated one from the Open Quantum Materials Database"}, "ground_state": {"method": "r²SCAN", "program": "dft", "energy_above_hull_meV_per_atom": 1, "magnetic_order": "none"}, "notes_on_the_results": {"notes": ["By Löwdin's projections, Sb's p orbital along the axis of Vzz holds 1.17 electrons, and the two across it 1.16 each on average. These counts move charge from anions to cations, so they compare only between sites with like neighbours, and to about 0.03 electron. In our tests an imbalance of under 0.2 electron followed the gradient poorly.", "At Ta and Nb, a coarser mesh of k-points may change the gradient by up to a quarter, or by 0.04 × 10²¹ V/m² where it is small."]}, "run_times": {"this_property": ["r²SCAN single point with electric field gradients (8 atoms, 2,662 k-points): 12 s on 16 vCPUs (AMD EPYC).", "r²SCAN single point with electric field gradients (8 atoms, 1,296 k-points): 25 s on 4 vCPUs (AMD EPYC).", "r²SCAN single point (8 atoms, 588 k-points): 15 s on 4 vCPUs (AMD EPYC).", "Together these used 5.9 vCPU-minutes."]}}